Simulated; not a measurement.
{"formula": "BaZrO3", "space_group": "Pm-3m", "property": "phonon spectrum", "method": {"name": "harmonic phonons by finite displacements in r²SCAN", "program": "Our DFT code for the forces and phonopy 4.13 for the interpolation, with our own scripts for the force constants and sums", "known_error": "In our tests of r²SCAN, 11 of 136 crystals with a measured structure had an imaginary mode, and in 7 crystals whose lowest mode was at 20i to 73i cm⁻¹, VASP's lay within 9 cm⁻¹ of it."}, "notes": ["The force constants are from frozen waves at 14 distinct wavevectors, on a superlattice that is at least 23 Å across.", "The LO–TO splitting is from Born charges and ε∞ found by perturbation theory in our DFT code with r²SCAN.", "The optical frequencies at Γ are without the shift of the longitudinal modes.", "The zone's boundary is listed only where a wave doubles the cell.", "The dispersion's lines are in the reciprocal axes of the conventional cell, and run from Γ up to the wave that doubles the primitive cell. A point with * is interpolated, which is least sure for the lowest branches, and can make a real mode imaginary. At ζ = 0 the longitudinal modes have their shift for that direction.", "A negative frequency is an imaginary one.", "The remaining notes are on the crystal's structure and ground state.", "The gap in r²SCAN is typically 20 to 30% too narrow, by our tests."], "caution": "Some of these results are doubtful; see the notes after them.", "values": {"has_imaginary_modes": true, "most_imaginary_frequency_cm-1": -22, "most_imaginary_at": "R", "highest_frequency_cm-1": 800, "optical_frequencies_at_gamma_cm-1": [104, 104, 104, 198, 198, 198, 199, 199, 199, 495, 495, 495], "highest_longitudinal_frequency_at_gamma_cm-1": 691, "frequencies_at_zone_boundary_cm-1": {"R": [-22, -22, -22, 100, 100, 100, 304, 304, 304, 367, 367, 367, 533, 533, 800], "M": [76, 82, 83, 83, 143, 208, 208, 277, 277, 349, 349, 408, 462, 543, 770], "X": [82, 82, 121, 121, 133, 206, 206, 221, 235, 265, 265, 436, 480, 480, 718]}, "dispersion_cm-1": {"(ζ, 0, 0)": {"ζ = 0": [0, 0, 0, 104, 104, 135, 198, 198, 199, 199, 199, 382, 495, 495, 691], "ζ = 1/8*": [36, 36, 65, 109, 109, 148, 200, 200, 205, 209, 209, 390, 494, 494, 699], "ζ = 1/4": [60, 60, 106, 118, 118, 182, 202, 202, 218, 232, 232, 410, 488, 488, 708], "ζ = 3/8*": [76, 76, 122, 122, 127, 204, 204, 211, 230, 256, 256, 428, 482, 482, 714], "ζ = 1/2": [82, 82, 121, 121, 133, 206, 206, 221, 235, 265, 265, 436, 480, 480, 718]}, "(ζ, ζ, 0)": {"ζ = 0": [0, 0, 0, 104, 104, 135, 198, 198, 199, 199, 199, 382, 495, 495, 691], "ζ = 1/8*": [49, 50, 84, 114, 122, 144, 195, 207, 213, 226, 227, 394, 493, 502, 704], "ζ = 1/4": [72, 74, 101, 133, 145, 187, 187, 229, 243, 277, 286, 411, 481, 522, 732], "ζ = 3/8*": [81, 81, 91, 111, 141, 201, 208, 262, 268, 325, 331, 413, 468, 537, 759], "ζ = 1/2": [76, 82, 83, 83, 143, 208, 208, 277, 277, 349, 349, 408, 462, 543, 770]}, "(ζ, ζ, ζ)": {"ζ = 0": [0, 0, 0, 104, 104, 135, 198, 198, 199, 199, 199, 382, 495, 495, 691], "ζ = 1/8": [57, 57, 94, 126, 126, 145, 187, 215, 215, 245, 245, 396, 502, 502, 711], "ζ = 1/4": [82, 82, 89, 145, 145, 148, 225, 249, 249, 315, 315, 404, 516, 516, 754], "ζ = 3/8": [82, 91, 95, 95, 99, 99, 283, 287, 287, 356, 356, 384, 528, 528, 789], "ζ = 1/2": [-22, -22, -22, 100, 100, 100, 304, 304, 304, 367, 367, 367, 533, 533, 800]}}, "density_of_states": {"bin_width_cm-1": 50, "percent_of_modes": [1, 20, 11, 11, 10, 12, 7, 3, 5, 6, 8, 0, 0, 0, 3, 3, 0], "percent_imaginary": "<0.1"}, "mean_frequency_cm-1": null, "zero_point_energy_meV_per_atom": null, "vibrational_entropy_J_per_K_mol_atoms": null, "isochoric_heat_capacity_J_per_K_mol_atoms": null}, "measured": ["The measured heat capacity is 21.4 J/(K·mol of atoms), at 298 K, by adiabatic calorimetry (Ahrens and Maier, Thermochimica Acta, 2006).", "The measured standard entropy is 25.1 J/(K·mol of atoms), at 298 K, by adiabatic calorimetry (Ahrens and Maier, Thermochimica Acta, 2006).", "The measured highest infrared-active phonon that isn't an LO mode is 516 cm⁻¹, at room temperature, by infrared reflectivity, on a single crystal (Gim et al., arXiv:2206.14042, 2022).", "A measured heat capacity is at constant pressure, and so tends to lie above one at constant volume. It also includes any share of the spins and of the conduction electrons.", "A measured entropy includes any share of the spins and of the conduction electrons, and what expansion adds, which a value at a fixed volume leaves out.", "A measured frequency includes anharmonicity, which a harmonic one leaves out, and a mode that the measurement doesn't see can lie higher.", "Measured: highest zone-centre phonon 516 cm⁻¹ (cubic perovskite, single crystal, infrared reflectivity with Kramers-Kronig analysis).", "Measured: highest zone-centre phonon 520 cm⁻¹ (cubic perovskite, ceramic, IR spectroscopy)."], "structure": {"cell": {"a": 4.205}, "sites": [["Ba", "1a", 0, 0, 0], ["Zr", "1b", 0.5, 0.5, 0.5], ["O", "3c", 0, 0.5, 0.5]], "relaxed_in": "r²SCAN", "starting_structure": "a calculated one from the Open Quantum Materials Database"}, "ground_state": {"method": "r²SCAN", "program": "our DFT code", "energy_above_hull_meV_per_atom": 0, "magnetic_order": "none"}, "notes_on_the_results": {"notes": ["There are imaginary modes at 1 of the 14 wavevectors that were calculated. The lowest calculated mode is 22i cm⁻¹ at R. It has 100% of its kinetic energy on O. O moves furthest. So the crystal would probably distort at 0 K, unless zero-point motion prevents it. Heat can make such a structure stable, which harmonic phonons can't show.", "The sums over the modes don't count as values, since they need every mode to be real. With every imaginary mode taken as a real one of the same size, the sums over the zone give a mean frequency of 279 cm⁻¹, a zero-point energy of 51.9 meV per atom, and at 298 K an entropy of 25.7 and a heat capacity of 20.8 J/(K·mol of atoms). The lowest gap in the spectrum runs from 436 to 462 cm⁻¹.", "The remaining notes are on the crystal's structure and ground state.", "The crystal's relaxation began in space group P4mm with 5 atoms in the primitive cell, and ended within 0.03 Å of the higher symmetry of space group Pm-3m."]}, "run_times": {"this_property": ["Our DFT code, r²SCAN single point, 25 runs: from 7 s (5 atoms, 128 k-points) to 29 s (20 atoms, 32 k-points) on 4 vCPUs (AMD EPYC), summing to 8.7 min.", "Our DFT code, r²SCAN single point, 14 runs (40 atoms, 16 k-points): 13 to 20 s each on 16 vCPUs (AMD EPYC), summing to 3.9 min.", "Our DFT code, r²SCAN DFPT permittivity and Born charges with their ground state (5 atoms, 128 k-points, 128-point k-mesh for the field's response in a reduced basis, 768-point k-mesh for the sum of the electric susceptibility): 73 s on 4 vCPUs (AMD EPYC).", "phonopy, phonon spectrum and thermal properties from given force constants (5 atoms): 2 s on 4 vCPUs (Intel Xeon).", "phonopy, phonon density of states from given force constants (5 atoms): 3 s on 4 vCPUs (Intel Xeon).", "phonopy, phonon dispersion from given force constants (5 atoms): 2 s on 4 vCPUs (Intel Xeon).", "Together these used 1.7 vCPU-hours."]}}